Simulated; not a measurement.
{"formula": "K3Fe(CN)6", "space_group": "P2_1/c", "property": "band gap and magnetic moments under pressure", "method": {"name": "r²SCAN, from cells of slightly less and more volume with the shape and atoms relaxed, at 0 K", "program": "dft", "known_error": "In our tests of r²SCAN on nine mostly stiff crystals without moments, the gap's dE/d ln V was on average 1.0 eV from the measured one and its dE/dP 7 meV per GPa, though a soft crystal's error per GPa can be many times that, and those tests say nothing of a magnet's slopes."}, "notes": ["The remaining notes are on the crystal's structure and ground state.", "r²SCAN can choose the wrong magnetic order, or give one to a crystal that really has none."], "caution": "Some of these results are doubtful; see the notes after them.", "structure": {"cell": {"a": 7.063, "b": 10.373, "c": 8.297, "beta": 106.69}, "sites": [["K", "2a", 0, 0, 0], ["K", "4e", 0.4982, 0.2307, 0.8791], ["Fe", "2c", 0, 0, 0.5], ["C", "4e", 0.1209, 0.1665, 0.5342], ["C", "4e", 0.1875, 0.5511, 0.2065], ["C", "4e", 0.185, 0.5578, 0.8858], ["N", "4e", 0.2006, 0.234, 0.0561], ["N", "4e", 0.2984, 0.5814, 0.3341], ["N", "4e", 0.2956, 0.5921, 0.8141]], "relaxed_in": "r²SCAN", "starting_structure": "a measured one from the Crystallography Open Database"}, "values": {"gap_slope_with_pressure_meV_per_GPa": -28.3, "gap_slope_with_log_volume_eV": 0.52, "least_direct_gap_slope_with_log_volume_eV": 0.52, "log_moment_slope_with_log_volume": 0.01, "hydrostatic_bulk_modulus_GPa": 18.6}, "ground_state": {"method": "r²SCAN", "program": "dft", "energy_above_hull_meV_per_atom": 118, "band_gap_eV": 0.92, "magnetic_order": "ferromagnetic", "kind_of_order_is_decided_in_this_method": false}, "notes_on_the_results": {"notes": ["With 2% less and more volume (steps of 0.02 in ln V), and the shape and atoms relaxed, in the same magnetic order, the pressure changes by +0.40 and −0.35 GPa, which is a bulk modulus of 18.6 GPa. Each 1% of volume changes a by 0.52%, b by 0.23% and c by 0.27%, and the angles too.", "The r²SCAN gap changes by −11 meV when squeezed and by +10 meV when stretched, so dE/d ln V is 0.52 eV and dE/dP is −28.3 meV per GPa.", "The gap stays direct, so the least direct gap has nearly the same slope.", "The integral of the spin density's size, which is 0.09 μB per atom, changes by −0.03% when squeezed and by +0.03% when stretched, so d ln m/d ln V is 0.01. The net moment doesn't change.", "A slope of under 1 eV in the volume is within the method's error, so even its sign is unsure.", "The remaining notes are on the crystal's structure and ground state.", "The magnetic order is undecided, since the lowest states are too close to rank with confidence.", "Without a U, the gap in r²SCAN of a compound with moments on an open d shell can be several times too narrow."]}, "run_times": {"this_property": ["r²SCAN relaxation in a fixed cell, 9 runs (32 atoms, 72 k-points, spin-polarised): from 35 s (2 steps) to 2.4 min (5 steps) on 16 vCPUs, summing to 11 min.", "r²SCAN single point with band energies, 3 runs (32 atoms, 72 k-points, bands at 30 k-points, spin-polarised): 22 to 32 s each on 16 vCPUs (AMD EPYC), summing to 77 s.", "Together these used 3.3 vCPU-hours."]}}